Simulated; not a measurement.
{"formula": "MgPdPtAu", "space_group": "Pmmm", "property": "electric field gradients and quadrupole couplings", "method": {"name": "r²SCAN", "program": "our DFT code", "known_error": "These runs use's own PAW data, which differ from the ground state's."}, "notes": ["The gradients are for atoms at rest. Vzz is the tensor's principal value of largest size. A coupling is the size of eQVzz/h, for the isotope's tabulated quadrupole moment Q (Stone, IAEA, INDC(NDS)-0833, 2021).", "Spin–orbit coupling is left out, which can move the gradients at and beside Pt and Au. In our tests it moved some heavy elements' by next to nothing, and Bi's in Bi₂Se₃ by over half.", "We haven't compared a gradient at Pt with measurement, so the known error doesn't cover it."], "caution": "Some of these results are doubtful; see the notes after them.", "values": {"sites": {"Mg": {"Vzz_1e21_V_per_m2": 0.5, "asymmetry": 0.77, "isotope": "25Mg", "quadrupole_coupling_size_MHz": 2.38, "highest_NQR_line_MHz": 0.655}, "Pd": {"Vzz_1e21_V_per_m2": -3.67, "asymmetry": 0.37, "isotope": "105Pd", "quadrupole_coupling_size_MHz": 58.5, "highest_NQR_line_MHz": 17.1}, "Pt": {"Vzz_1e21_V_per_m2": -8.81, "asymmetry": 0.14}, "Au": {"Vzz_1e21_V_per_m2": -11.6, "asymmetry": 0.69, "Vzz_axis": "along a", "isotope": "197Au", "quadrupole_coupling_size_MHz": 154, "highest_NQR_line_MHz": 82.9}}}, "structure": {"cell": {"a": 3.912, "b": 4.006, "c": 4.028}, "sites": [["Mg", "1a", 0, 0, 0], ["Pd", "1f", 0.5, 0.5, 0], ["Pt", "1d", 0.5, 0, 0.5], ["Au", "1g", 0, 0.5, 0.5]], "relaxed_in": "r²SCAN", "starting_structure": "a calculated one from the Alexandria database"}, "ground_state": {"method": "r²SCAN", "program": "our DFT code", "energy_above_hull_meV_per_atom": 29, "magnetic_order": "none"}, "notes_on_the_results": {"notes": ["By Löwdin's projections in our DFT code, Au's d orbitals hold 9.73 electrons, and dxy + dx²−y² − (dxz + dyz)/2 − dz² is +0.04, with z along the axis of Vzz. These counts move charge from anions to cations, so they compare only between sites with like neighbours, and to about 0.03 electron. A positive imbalance makes Vzz more positive, but uneven p orbitals, which aren't counted, often outweigh it.", "The gradient at Pd and Pt is what is left of large parts that cancel. In our repeats of gradients over 0.3 × 10²¹ V/m² that passed our other checks, our DFT code's and VASP's sizes differed by over a quarter at 3 of 36 sites of Pd.", "The gradient at Au is less sure than the known error says. Those of linear gold(I) were 11 to 38% too small, and those of square-planar gold(III) up to 1.9 mm/s off, most of all where the measured one is near zero.", "At Mg, Pd and Pt, a coarser mesh of k-points may change the gradient by up to a quarter, or by 0.04 × 10²¹ V/m² where it is small."]}, "run_times": {"this_property": ["Our DFT code, r²SCAN single point with electric field gradients (4 atoms, 15,960 k-points): 3.8 min on 4 vCPUs (Intel Xeon).", "Our DFT code, r²SCAN single point with electric field gradients on a coarser k-mesh as a check (4 atoms, 6,300 k-points): 72 s on 4 vCPUs (Intel Xeon).", "Our DFT code, r²SCAN single point (4 atoms, 3,380 k-points): 21 s on 4 vCPUs (AMD EPYC).", "Together these used 21 vCPU-minutes."]}}